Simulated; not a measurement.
{"step": "CH3* → CH2* + H*", "face": "tetragonal MoSi₂(112)", "about": "Part of a network of reactions for the thermal atomic layer deposition of MoSi2 on itself. The slab was cut from the crystal at rev-vdW-DF2's lattice (a = 3.215, c = 7.867 Å), and is 8.3 Å thick, with its lowest 57% of atoms held and Si outermost. In rev-vdW-DF2 it had the lowest surface energy of 19 endings of 9 low-index faces that aren't polar, each in its smallest cell, at chemical potentials midway between those of the film's equilibria with its two neighbouring solids. In rev-vdW-DF2's tests of this slab with Cl, CO and an adatom, a finer k-mesh than the energies' moved an energy of adsorption by up to 0.02 eV (1.8%), a wider cell (where the site was the same) by 0.03 eV (2.3%), and more held layers by 0.09 eV (7.4%), where the percentages are of those energies' mean size. Its outer atoms shift off their symmetric places, in patterns that lie within 0.02 eV a cell of one another. The film is taken to be this form of the crystal, though it may grow in another, or be amorphous.", "method": "Plane-wave PAW DFT in our DFT code. rev-vdW-DF2 made the structures and vibrations, from starts that learned potentials proposed, and r²SCAN+rVV10, optB88-vdW and RPBE are single points on those structures. optB88-vdW is close kin to rev-vdW-DF2, so their agreement shows little, and RPBE has no dispersion, so it binds large fragments too weakly. A star marks what is adsorbed. Each fragment is alone in its cell on a clean face, where a film that grows is crowded and rough. Energies are electronic, with no zero-point energy unless they say so. The slab is Mo24Si60, with its lowest 48 atoms held, in a cell of 1.24 nm² by 25 Å, with a dipole correction. Its k-mesh is 2×2 shifted for structures and 3×3 for energies, which are extrapolated from a Gaussian smearing of 0.2 eV. Each energy had a search for lower electronic states. rev-vdW-DF2's also tested for a magnet, and the other methods have spin only where it found one. Wavenumbers are with the slab held still, so by the reduced mass the stretch of a bond to one of its atoms is too low, by up to about half where that atom is much the lighter. Reactants and products are each at their lowest found, and apart, from runs that aren't among those timed here. Atoms count as bonded within 1.22 times the sum of their covalent radii plus 0.1 Å, and hollows of different stacking aren't told apart.", "search": "The learned potential PET-MAD began 18 scans and 40 guesses with the bonds half made, and refined the lowest, which it also tried at 24 other places. Another learned potential climbed from 32 copies of the lowest tops. DFT tried 2 of the lowest paths, and a lower one may exist. Moves between sites and conformers are taken to be faster than the step. One calculator jumped between all these structures, which is the likely cause of any warning on its trajectory's energy.", "known_errors": ["Against 15 barriers of small molecules on Ru, Rh, Ir and NiAl, derived from measurements (three are those of functionals that match molecular beams, one of them RPBE), the mean absolute error was 0.41 eV (46% of the mean size) in rev-vdW-DF2, 0.50 (55%) in r²SCAN+rVV10, 0.35 (39%) in optB88-vdW and 0.16 (18%) in RPBE. On average rev-vdW-DF2 put the 7 from the gas 0.56 eV (77%) too low, the 5 splittings on the surface 0.29 eV (31%) too low and the 3 recombinations 0.28 eV (22%) too high. In rev-vdW-DF2, 29 differences between them of over 0.2 eV (0.87 on average) were 58% off, and 86% had the right sign. So rev-vdW-DF2 missed our pass mark (0.2 eV and 25%, with differences under 50% off and 85% right in sign). RPBE met it. Trends between faces are barely tested. No measured case had a halogen, a precursor or a large ligand, or was on Mo or a silicide.", "A random 162 steps were searched again on PET-MAD alone, about three times as hard and from another seed. In rev-vdW-DF2 its top was over 0.1 eV lower (about 14% of a typical barrier) in 24, and that much higher in 11. Only 10 of the lower ones were converged saddles that lead to the products, and those were at most 0.5 eV lower.", "As a test of the program alone, VASP made r²SCAN+rVV10 single points on the same structures for 1099 steps of smaller fragments without spin. Its barriers differed from our DFT code's by a mean 0.004 eV (0.6% of their mean size), and by at most 0.03."], "outcome": "The top is a saddle that was converged on DFT's forces, with a negative curvature along its mode. DFT relaxations from its two sides gave the structures before and after it. Those could stop at 0.05 eV/Å, so either may be a shelf and no true minimum.", "top_above_the_reactants_eV": {"rev-vdW-DF2": 1.49, "r²SCAN+rVV10": 1.53, "optB88-vdW": 1.57, "RPBE": 1.73, "range": "0.24 eV, 15% of their mean size (0.08 eV without RPBE)"}, "reaction_energy_eV": {"rev-vdW-DF2": 0.45, "r²SCAN+rVV10": 0.42, "optB88-vdW": 0.46, "RPBE": 0.61, "range": "0.19 eV, 39% of their mean size (0.04 eV without RPBE)", "signs": "agree"}, "rates": {"about": "By transition-state theory, at kT/h over the highest in free energy of the top and the two sides, with no tunnelling, diffusion or count of equivalent paths. Where two fragments meet, a constant is per site, and is to be multiplied by both coverages. The adsorbate's atoms vibrate harmonically on a rigid slab, with imaginary modes and those under 50 cm⁻¹ raised to that, which understates the entropy of what is loosely bound.", "°C": [200, 300, 400], "forward": {"rev-vdW-DF2_zero_point_change_to_the_top_eV": -0.14, "rev-vdW-DF2_prefactor_over_the_top_at_300_°C_per_s": "1.5e+12", "log10_rate_constant_per_s": {"rev-vdW-DF2": [-2.2, 0.3, 2.1], "r²SCAN+rVV10": [-2.6, 0.0, 1.8], "optB88-vdW": [-3.0, -0.4, 1.5], "RPBE": [-4.8, -1.8, 0.3], "range": [2.6, 2.1, 1.8], "range_without_RPBE": [0.8, 0.7, 0.6]}}, "backward": {"rev-vdW-DF2_zero_point_change_to_the_top_eV": -0.06, "rev-vdW-DF2_prefactor_over_the_top_at_300_°C_per_s": "9.8e+12", "log10_rate_constant_per_s": {"rev-vdW-DF2": [2.4, 4.3, 5.6], "r²SCAN+rVV10": [1.7, 3.7, 5.1], "optB88-vdW": [1.7, 3.7, 5.1], "RPBE": [1.5, 3.6, 5.0], "range": [0.9, 0.7, 0.6], "range_without_RPBE": [0.7, 0.6, 0.5]}}}, "in_rev-vdW-DF2": {"apart": {"CH3*": "C to 1 Si", "CH2*": "C to 2 Si", "H*": "H to 1 Si"}, "along_the_path": {"before": {"eV_against_the_top_on_the_structures_mesh": -1.5, "parting_C1–H2_Å": 1.1, "bonded": "C to 1 Si"}, "top": {"eV_against_the_top_on_the_structures_mesh": 0.0, "parting_C1–H2_Å": 1.71, "bonded": "C to 1 Mo and 1 Si; H to 1 Mo and 1 Si"}, "after": {"eV_against_the_top_on_the_structures_mesh": -0.14, "parting_C1–H2_Å": 2.33, "bonded": "C to 1 Mo and 1 Si; H to 1 Mo and 1 Si"}}, "at_the_top": {"bonds_to_the_slab_Å": {"C1–Si(s)": [1.82], "C1–Mo(s)": [2.44], "H2–Mo(s)": [1.82], "H2–Si(s)": [1.86]}, "own_bonds_Å": {"C1–H3": 1.09, "C1–H4": 1.1}, "bader_charge_e": -1.1, "bader_charges_e": {"C1": -0.97, "H2": -0.22, "H3": 0.04, "H4": 0.05}, "work_function_eV": {"clean": 4.58, "with_it": 4.4}, "d_band_centre_of_the_bonded_atoms_when_clean_eV": -0.28, "largest_move_of_a_slab_atom_Å": 0.75, "wavenumbers_cm-1": "801i 192 323 518 627 671 834 938 1330 1531 2988 3070", "structure_Å": "C1 0.00 0.00 1.15; H2 1.53 0.25 0.43; H3 -0.22 0.86 1.79; H4 0.57 -0.78 1.67; Mo(s) 0.64 0.71 -1.10; Si(s) -1.29 -0.61 0.01; Si(s) 3.10 -0.11 -0.50"}}, "doubts": ["Some of these results are doubtful; see the notes after them."], "notes_on_the_results": {"doubts": ["The top moves distant atoms of the slab by up to 0.49 Å, so its energy may include a change of the face itself."]}, "run_times": ["a search for a fragment's poses with the learned potential PET-MAD (88 atoms): 159 s on 16 vCPUs (AMD EPYC).", "a search for a step's saddles with the learned potential PET-MAD (88 atoms): 1,491 s on 16 vCPUs (AMD EPYC).", "rev-vdW-DF2 search for a saddle and its ends in our DFT code, with the learned potential PET-MAD choosing the steps (88 atoms): 594 s on 16 vCPUs (AMD EPYC).", "rev-vdW-DF2 relaxation of a slab in our DFT code (84 atoms): 23 s on 16 vCPUs (AMD EPYC).", "rev-vdW-DF2 single point on a slab in our DFT code, with a search for lower electronic states, 3 runs (84 to 88 atoms): 16 to 242 s each on 16 vCPUs (AMD EPYC).", "r²SCAN+rVV10 single point on a slab in our DFT code, with a search for lower electronic states, 2 runs (84 to 88 atoms): 92 to 180 s each on 16 vCPUs (AMD EPYC).", "optB88-vdW single point on a slab in our DFT code, with a search for lower electronic states, 2 runs (84 to 88 atoms): 29 to 61 s each on 16 vCPUs (AMD EPYC).", "RPBE single point on a slab in our DFT code, with a search for lower electronic states, 2 runs (84 to 88 atoms): 41 to 48 s each on 16 vCPUs (AMD EPYC).", "searches for saddles and their ends with a learned potential, and not DFT (88 atoms): 28 s on one shared H100.", "rev-vdW-DF2 force constants of an adsorbate by finite differences in our DFT code (88 atoms): 388 s on 16 vCPUs (AMD EPYC)."]}